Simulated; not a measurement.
{"reaction": "Mo(OiPr)4 → MoH(OiPr)3 + Me2CO", "what": "β-Hydride elimination from OiPr in tetraisopropoxomolybdenum, in the gas", "ligands": {"OiPr": "isopropoxo"}, "about": "Each species is calculated as one uncharged molecule in vacuum, in its lowest form found, whatever its form in a real solid, liquid or vapour. Molecules are chosen to fill series, and some have never been made.", "series": ["β-Hydride elimination from OiPr in M(OiPr)4, in the gas", "β-Hydride elimination from X in MoX4, in the gas"], "method": {"program": "The DFT code, in Gaussian basis sets, with all electrons and scalar relativity (X2C).", "structures": "Shapes, conformers and spins were searched with the learned potential OrbMol-v2. The lowest few of each spin were then relaxed in PBE0-D3(BJ), which also gave the harmonic vibrations. That used x2c-TZVPPall on C and H, and the energies' basis on other atoms.", "energies": "Single points on those structures, each with a search for lower electronic states, in x2c-TZVPPall (quadruple zeta from K on) with added diffuse functions, and with no counterpoise correction. Open shells are unrestricted, and so is a singlet where that lowers it. Each species has the spin that is lowest in ωB97M-V, which is the main method. ωB97M(2) is a double hybrid. Its second-order term can fail badly for a partly filled d shell, above all in the first row.", "thermal_terms": "An ideal gas at 1 bar, of rigid rotors with PBE0-D3(BJ)'s unscaled harmonic vibrations. The entropy of modes under about 100 cm⁻¹ is damped by Grimme's formula. Only one conformer counts, so entropies and free energies of floppy molecules are rough. All the methods share these terms, and the spin–orbit shift.", "charges_and_bond_orders": "Intrinsic charges and spin populations come from the DFT code's own form of intrinsic atomic orbitals, and bond orders are Wiberg–Mayer indices in similar orbitals.", "spin_orbit_coupling": "Its shift is that of self-consistent two-component PBE0, in a triple-zeta basis with spin–orbit core potentials on heavy atoms. A light degenerate radical has its first-order lowering instead, and a free F, Cl or Br atom has its hydride's shift plus that lowering (an atom's from the DFT code's built-in PBE atom)."}, "check_against_measurements": "This kind of step is unchecked, as the check had no such case. On 16 measured enthalpies of reductive elimination (of H2, CH4, SiH4 or a halogen, mostly from groups 13 and 14), ωB97M-V is off by a mean of 11 kJ/mol (3.7%), and passes the marks that were set beforehand.", "check_of_the_search": "Of 139 random reactions that were searched again, with 2.5 times the effort and other random starts, 0 of 263 species and 2 of 32 saddles came out over 4 kJ/mol lower. The largest fall in a barrier was 41 kJ/mol (13%). The reaction enthalpies moved by a mean of 0.1 kJ/mol (0.04%). That leaves out 1 whose repeat hadn't ended.", "doubts": ["Some of these results are doubtful; see the notes after them."], "products_less_reactants": {"enthalpy_at_298_K_kJ_per_mol": {"ωB97M-V": 105.5, "PBE0-D3(BJ)": 111.2, "r²SCAN-D4": 114.4, "ωB97M(2)": 115.0}, "agreement": "The 4 values agree on its sign. They span 10 kJ/mol, or 9% of ωB97M-V's.", "its_parts_kJ_per_mol": {"ωB97M-V electronic energy": 124.0, "spin–orbit shift": 0.1, "PBE0-D3(BJ) zero-point energy": -20.3, "heating to 298 K": 1.6}, "PBE0-D3(BJ)_entropy_at_298_K_J_per_mol_K": 193, "ωB97M-V_Gibbs_energy_at_1_bar_kJ_per_mol": {"298 K": 48, "500 K": 7, "700 K": -34}, "D3(BJ)_dispersion's_part_of_PBE0's_value_kJ_per_mol": 21.9}, "barrier": {"path": "One step, in the reactant's spin, in which a hydrogen moves from the ligand's β carbon to the centre, through a four-membered ring. No other mechanism was searched, and one may be faster.", "search": "It's the lowest found in 48 tries with the learned potential OrbMol-v2, refined in PBE0-D3(BJ). It was followed downhill to both sides in PBE0-D3(BJ) too.", "check_against_measurements": "This reaction counts as unchecked, as the check had too few cases like it. A check on 9 measured activation energies (of β-hydride elimination from alkyls of B, Al and Ga, and of the decay of SiH4, Si2H6 and GeH4) missed its marks, as only 5 gave a saddle in PBE0. With ωB97M-V added for such saddles, 9 of the same cases give one, and ωB97M-V is off by a mean of 10 kJ/mol (6.3%), and most on Si2H6, whose saddle lies under its products. Its changes between like molecules are 83% off, and too few are clear for a verdict.", "from_the_separate_reactants_to_the_saddle_without_tunnelling": {"enthalpy_at_298_K_kJ_per_mol": {"ωB97M-V": 113.0, "PBE0-D3(BJ)": 115.2, "r²SCAN-D4": 104.3, "ωB97M(2)": 115.2}, "agreement": "The 4 values agree on its sign. They span 11 kJ/mol, or 10% of ωB97M-V's.", "its_parts_kJ_per_mol": {"ωB97M-V electronic energy": 129.0, "spin–orbit shift": 0.1, "PBE0-D3(BJ) zero-point energy": -15.1, "heating to 298 K": -0.9}, "PBE0-D3(BJ)_entropy_at_298_K_J_per_mol_K": -11, "ωB97M-V_Gibbs_energy_at_1_bar_kJ_per_mol": {"298 K": 116, "500 K": 117, "700 K": 117}, "D3(BJ)_dispersion's_part_of_PBE0's_value_kJ_per_mol": 0.2}, "saddle_in_PBE0-D3(BJ)": {"imaginary_wavenumber_cm⁻¹": 312, "breaking": [{"bond": "C–H", "length_Å": 1.833, "order": 0.2}, {"bond": "Mo–O", "length_Å": 2.202, "order": 0.34}], "forming": [{"bond": "Mo–H", "length_Å": 1.735, "order": 0.61}], "moving_hydrogen's_intrinsic_charge_e": -0.18, "centre's_intrinsic_charge_e": 1.38, "atoms_Å": "Mo 0.000 0.000 0.000; C 4.077 0.790 0.741; C 2.933 0.820 -0.252; C 3.293 0.176 -1.574; O 1.839 0.139 0.331; H 3.778 1.243 1.686; H 4.382 -0.241 0.935; H 4.937 1.338 0.350; H 2.635 1.858 -0.435; H 3.567 -0.870 -1.421; H 4.138 0.691 -2.036; H 2.447 0.221 -2.261; C 0.142 -0.378 3.336; C -0.749 -1.367 2.605; C -2.221 -1.086 2.842; O -0.483 -1.387 1.223; H 1.193 -0.568 3.113; H -0.007 -0.443 4.415; H -0.095 0.646 3.026; H -0.521 -2.375 2.976; H -2.470 -0.084 2.483; H -2.837 -1.806 2.303; H -2.465 -1.144 3.905; C -0.492 3.459 -0.027; C -0.681 2.259 -0.916; C -1.990 2.151 -1.644; O 0.343 1.683 -1.378; H -1.366 3.657 0.591; H -0.332 4.322 -0.682; H 0.392 3.337 0.597; H -1.113 1.221 0.530; H -2.082 1.173 -2.109; H -1.981 2.918 -2.427; H -2.837 2.347 -0.988; C -2.040 -2.437 -2.746; C -1.017 -2.198 -1.655; C 0.343 -2.768 -2.011; O -0.926 -0.798 -1.451; H -2.178 -3.507 -2.916; H -1.711 -1.976 -3.680; H -3.002 -2.005 -2.468; H -1.360 -2.662 -0.722; H 0.281 -3.845 -2.180; H 0.726 -2.294 -2.917; H 1.059 -2.599 -1.202"}}, "rates": {"method": "Transition-state theory for this one path, with no tunnelling or recrossing. It's capped where the step or its reverse would outrun the collisions of hard spheres 5 Å across. It's the forward rate alone, in the high-pressure limit, so a small molecule at a reactor's pressure can be far slower, and a surface far faster. The rates aren't checked against measurements, and an error of 10 kJ/mol changes one 8-fold at 300 °C. The methods share their entropies, whose error can be tenfold too, and isn't in the spread.", "200 °C": {"log10_of_the_rate_per_s": {"ωB97M-V": 0.1, "PBE0-D3(BJ)": -0.1, "r²SCAN-D4": 1.1, "ωB97M(2)": -0.1}, "spread_across_methods_in_powers_of_ten": 1.2, "in_ωB97M-V": {"set_by": "the saddle", "ΔH_kJ_per_mol": 113, "log10_of_the_prefactor_of_exp(−ΔH/RT)_per_s": 12.6}}, "300 °C": {"log10_of_the_rate_per_s": {"ωB97M-V": 2.4, "PBE0-D3(BJ)": 2.2, "r²SCAN-D4": 3.2, "ωB97M(2)": 2.2}, "spread_across_methods_in_powers_of_ten": 1.0, "in_ωB97M-V": {"set_by": "the saddle", "ΔH_kJ_per_mol": 113, "log10_of_the_prefactor_of_exp(−ΔH/RT)_per_s": 12.7}}, "400 °C": {"log10_of_the_rate_per_s": {"ωB97M-V": 4.1, "PBE0-D3(BJ)": 3.9, "r²SCAN-D4": 4.8, "ωB97M(2)": 3.9}, "spread_across_methods_in_powers_of_ten": 0.9, "in_ωB97M-V": {"set_by": "the saddle", "ΔH_kJ_per_mol": 113, "log10_of_the_prefactor_of_exp(−ΔH/RT)_per_s": 12.8}}}, "species": [{"species": "Mo(OiPr)4", "name": "tetraisopropoxomolybdenum", "formula": "C12H28MoO4", "spin": "triplet", "⟨S²⟩_in_ωB97M-V": 2.007, "spins_tried": ["singlet", "triplet"], "electronic_energies_of_other_low_spins_over_this_one_kJ_per_mol": {"singlet": {"ωB97M-V": 7.9, "PBE0-D3(BJ)": 16.5, "r²SCAN-D4": 13.2, "ωB97M(2)": -4.4}}, "starts_relaxed": {"by the learned potential": 110, "by DFT, until clearly higher": 5}, "in_PBE0-D3(BJ)": {"bonds_to_the_centre": [{"ligand": "OiPr", "count": 2, "distances_Å": {"Mo–O": 1.883}, "bond_order": 0.91, "relaxed_force_constant_N_per_m": 362, "ligand's_intrinsic_charge_e": -0.38}, {"ligand": "OiPr", "count": 1, "distances_Å": {"Mo–O": 1.925}, "bond_order": 0.88, "relaxed_force_constant_N_per_m": 321, "ligand's_intrinsic_charge_e": -0.4}, {"ligand": "OiPr", "count": 1, "distances_Å": {"Mo–O": 1.897}, "bond_order": 0.87, "relaxed_force_constant_N_per_m": 349, "ligand's_intrinsic_charge_e": -0.38}], "angles_degrees": {"O–Mo–O": [94, 95, 111, 115, 116, 120]}, "centre's_charge_e": {"intrinsic": 1.54, "Bader": 2.22}, "centre's_intrinsic_spin_population": 1.77, "dipole_moment_D": 1.07, "highest_filled_level_eV": -4.99, "orbital_gap_eV": 4.12, "zero_point_energy_kJ_per_mol": 1028.8, "entropy_at_298_K_J_per_mol_K": 702, "strongest_harmonic_infrared_bands_[cm⁻¹,km/mol]": [[981, 140], [991, 382], [1142, 257], [1153, 276], [3129, 228]], "atoms_Å": "Mo 0.000 0.000 0.000; C 3.944 1.175 -0.226; C 2.551 1.358 -0.790; C 2.555 1.602 -2.285; O 1.803 0.182 -0.513; H 3.901 0.991 0.848; H 4.437 0.325 -0.701; H 4.548 2.068 -0.400; H 2.061 2.204 -0.295; H 3.003 0.752 -2.806; H 3.128 2.499 -2.530; H 1.535 1.736 -2.650; C 0.270 0.947 3.342; C -0.658 -0.185 2.949; C -2.108 0.248 2.890; O -0.262 -0.744 1.704; H 1.305 0.602 3.366; H 0.011 1.331 4.331; H 0.191 1.765 2.622; H -0.558 -0.999 3.677; H -2.230 1.062 2.171; H -2.745 -0.583 2.584; H -2.447 0.602 3.866; C -1.780 3.713 0.511; C -1.554 2.514 -0.390; C -1.483 2.907 -1.853; O -0.346 1.893 -0.001; H -2.710 4.224 0.253; H -0.955 4.420 0.403; H -1.832 3.409 1.557; H -2.388 1.809 -0.262; H -1.328 2.023 -2.472; H -0.654 3.600 -2.013; H -2.407 3.394 -2.173; C -1.002 -1.407 -3.443; C -1.360 -1.634 -1.989; C -0.448 -2.656 -1.330; O -1.319 -0.393 -1.305; H -1.098 -2.329 -4.020; H 0.030 -1.054 -3.524; H -1.658 -0.654 -3.881; H -2.394 -1.994 -1.925; H -0.528 -3.626 -1.824; H 0.602 -2.347 -1.405; H -0.708 -2.800 -0.278"}}, {"species": "MoH(OiPr)3", "name": "hydridotriisopropoxomolybdenum", "formula": "C9H22MoO3", "spin": "triplet", "⟨S²⟩_in_ωB97M-V": 2.009, "spins_tried": ["singlet", "triplet"], "electronic_energies_of_other_low_spins_over_this_one_kJ_per_mol": {"broken-symmetry singlet (a mixture of spins, with ⟨S²⟩ = 1.00 in ωB97M-V)": {"ωB97M-V": 34.2, "PBE0-D3(BJ)": 34.9, "r²SCAN-D4": 36.5, "ωB97M(2)": 34.1}}, "starts_relaxed": {"by the learned potential": 110, "by DFT, until clearly higher": 5}, "in_PBE0-D3(BJ)": {"bonds_to_the_centre": [{"ligand": "H", "count": 1, "distances_Å": {"Mo–H": 1.679}, "bond_order": 0.85, "relaxed_force_constant_N_per_m": 215, "ligand's_intrinsic_charge_e": -0.21}, {"ligand": "OiPr", "count": 3, "distances_Å": {"Mo–O": 1.873}, "bond_order": 0.92, "relaxed_force_constant_N_per_m": 381, "ligand's_intrinsic_charge_e": -0.37}], "angles_degrees": {"H–Mo–O": [96, 98], "O–Mo–O": [118, 119]}, "centre's_charge_e": {"intrinsic": 1.32, "Bader": 2.0}, "centre's_intrinsic_spin_population": 1.93, "dipole_moment_D": 1.21, "highest_filled_level_eV": -5.7, "orbital_gap_eV": 4.56, "zero_point_energy_kJ_per_mol": 789.0, "entropy_at_298_K_J_per_mol_K": 598, "strongest_harmonic_infrared_bands_[cm⁻¹,km/mol]": [[584, 148], [996, 452], [1141, 180], [1152, 263], [3132, 197]], "atoms_Å": "Mo 0.000 0.000 0.000; H -0.816 0.564 -1.354; C 0.700 -1.864 -2.999; C 1.771 -1.125 -2.224; C 2.139 0.198 -2.865; O 1.370 -0.928 -0.879; H -0.195 -1.244 -3.083; H 0.433 -2.793 -2.495; H 1.050 -2.105 -4.005; H 2.668 -1.755 -2.170; H 1.255 0.836 -2.936; H 2.895 0.714 -2.271; H 2.536 0.043 -3.870; C -3.589 -0.046 0.340; C -2.744 -1.301 0.411; C -2.791 -2.100 -0.875; O -1.405 -0.985 0.752; H -4.639 -0.297 0.181; H -3.254 0.583 -0.489; H -3.506 0.526 1.266; H -3.112 -1.929 1.232; H -3.810 -2.429 -1.088; H -2.151 -2.981 -0.803; H -2.444 -1.486 -1.709; C 1.185 3.920 0.918; C 0.147 3.026 0.274; C -1.267 3.423 0.640; O 0.395 1.692 0.696; H 2.191 3.597 0.647; H 1.054 4.955 0.596; H 1.093 3.881 2.006; H 0.261 3.072 -0.815; H -1.987 2.764 0.151; H -1.410 3.351 1.721; H -1.474 4.449 0.331"}}, {"species": "Me2CO", "name": "acetone", "formula": "C3H6O", "smiles": "CC(C)=O", "spin": "singlet"}], "notes_on_the_results": {"doubts": ["The methods disagree on the spin of Mo(OiPr)4: the singlet is lower in ωB97M(2). Every value is for the triplet."]}, "run_times": ["search over shapes, conformers and spins, with the learned potential OrbMol-v2, 3 runs (10 to 45 atoms): 17 to 1,410 s each on 4 vCPUs (AMD EPYC, Intel Xeon).", "PBE0-D3(BJ) relaxations and vibrations, in the DFT code, 2 runs (35 to 45 atoms): 2,909 to 5,708 s each on 16 vCPUs (AMD EPYC).", "single points in four functionals, with PBE0's charges and bond orders, in the DFT code, 5 runs (35 to 45 atoms): 187 to 846 s each on 16 vCPUs (AMD EPYC).", "PBE0-D3(BJ) relaxations and vibrations, in the DFT code (10 atoms): 15 s on 4 vCPUs (AMD EPYC).", "single points in four functionals, with PBE0's charges and bond orders, in the DFT code (10 atoms): 29 s on 4 vCPUs (AMD EPYC).", "PBE0 single points without and with spin–orbit coupling, in the DFT code, 3 runs (35 to 45 atoms): 134 to 295 s each on 16 vCPUs (AMD EPYC).", "PBE0 single points without and with spin–orbit coupling, in the DFT code (10 atoms): 5 s on 4 vCPUs (AMD EPYC).", "search for the saddle point, with the learned potential OrbMol-v2 (45 atoms): 2,119 s on 4 vCPUs (AMD EPYC).", "PBE0-D3(BJ) saddle search and vibrations, in the DFT code (45 atoms): 6,190 s on 16 vCPUs (AMD EPYC)."]}